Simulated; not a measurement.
{"series": "MoO(acac)2(OH)* → MoO(acac)2* + OH* (acac is acetylacetonate, C5H7O2), on the clean faces of conductors", "what_changes": "the face", "about": "These values are gathered from the members' own records, and the series may have further members that aren't given here. A pair of members is compared in the methods that have both. The methods disagree on it if two put it in opposite orders, each by more than any stated margin, and it's otherwise too close to tell if one is within that margin. Signs are counted likewise. A percentage is null where the mean size is within the margin. Agreement between methods doesn't show that they're right.", "quantities": [{"quantity": "the reaction's energy, in eV", "methods_and_checks": ["Plane-wave PAW DFT. rev-vdW-DF2 made the structures and vibrations, from starts that learned potentials proposed, and r²SCAN+rVV10, optB88-vdW and RPBE are single points on those structures. optB88-vdW is close kin to rev-vdW-DF2, so their agreement shows little, and RPBE has no dispersion, so it binds large fragments too weakly. A star marks what is adsorbed. Each fragment is alone in its cell on a clean face, where a film that grows is crowded and rough. Energies are electronic, with no zero-point energy unless they say so. Against 9 binding energies of H, O and small molecules on Ru, Rh and Ir, derived from measurements, the mean absolute error was 0.33 eV (29% of the mean size) in rev-vdW-DF2, 0.49 (43%) in r²SCAN+rVV10, 0.33 (29%) in optB88-vdW and 0.29 (25%) in RPBE. In rev-vdW-DF2, all of them were too strong. RPBE's error is mostly that of NH₃ and two alkanes, which it binds too weakly or not at all. In rev-vdW-DF2, 7 differences between them of over 0.2 eV (0.61 on average) were 25% off, and 100% had the right sign. So rev-vdW-DF2 missed our pass mark (0.2 eV and 25%, with differences under 50% off and 85% right in sign). Trends between faces are barely tested. No measured case had a halogen, a precursor or a large ligand, or was on Mo or a compound. In all 26 whole reactions that were checked against tabulated enthalpies (of metal halides, carbonyls and RuO₄), all four methods put the way from the gaseous precursor to the film too far uphill, by a mean 1.6 to 1.9 eV a molecule (47% to 57% of the mean size). Their spread doesn't show this error, and how it's shared among the steps is unknown."], "members": [{"member": "Mo(110)", "rev-vdW-DF2": -0.71, "r²SCAN+rVV10": -0.68, "optB88-vdW": -0.8, "RPBE": -0.69}, {"member": "Mo(111)", "rev-vdW-DF2": 0.09, "r²SCAN+rVV10": 0.13, "optB88-vdW": 0.05, "RPBE": -0.26}, {"member": "Mo(321)", "rev-vdW-DF2": -0.88, "r²SCAN+rVV10": -1.05, "optB88-vdW": -0.82, "RPBE": -0.63}], "agreement": {"margin": 0.05, "all methods but RPBE": {"on_each_member's_sign": {"agree": 2, "disagree": 0, "too_close_to_tell": 1}, "on_each_pair's_order": {"agree": 2, "disagree": 0, "too_close_to_tell": 1}}, "all methods": {"on_each_member's_sign": {"agree": 2, "disagree": 1}, "on_each_pair's_order": {"agree": 2, "disagree": 1}}, "r²SCAN+rVV10 against rev-vdW-DF2": {"on_each_member's_sign": {"agree": 3, "disagree": 0}, "on_each_pair's_order": {"agree": 3, "disagree": 0}, "mean_difference": -0.0333, "mean_absolute_difference_as_percent_of_the_mean_size": 14.3, "mean_absolute_difference_in_changes_between_members_as_percent_of_their_mean_size": 21.6}, "optB88-vdW against rev-vdW-DF2": {"on_each_member's_sign": {"agree": 2, "disagree": 0, "too_close_to_tell": 1}, "on_each_pair's_order": {"agree": 2, "disagree": 0, "too_close_to_tell": 1}, "mean_difference": -0.0233, "mean_absolute_difference_as_percent_of_the_mean_size": 11.3, "mean_absolute_difference_in_changes_between_members_as_percent_of_their_mean_size": 15.5}, "RPBE against rev-vdW-DF2": {"on_each_member's_sign": {"agree": 2, "disagree": 1}, "on_each_pair's_order": {"agree": 2, "disagree": 1}, "mean_difference": -0.0267, "mean_absolute_difference_as_percent_of_the_mean_size": 36.9, "mean_absolute_difference_in_changes_between_members_as_percent_of_their_mean_size": 61.9}}}, {"quantity": "the barrier, as the rise from the reactants to the highest of them, the top and the products, in eV", "methods_and_checks": ["Plane-wave PAW DFT. rev-vdW-DF2 made the structures and vibrations, from starts that learned potentials proposed, and r²SCAN+rVV10, optB88-vdW and RPBE are single points on those structures. optB88-vdW is close kin to rev-vdW-DF2, so their agreement shows little, and RPBE has no dispersion, so it binds large fragments too weakly. A star marks what is adsorbed. Each fragment is alone in its cell on a clean face, where a film that grows is crowded and rough. Energies are electronic, with no zero-point energy unless they say so. Against 15 barriers of small molecules on Ru, Rh, Ir and NiAl, derived from measurements (three are those of functionals that match molecular beams, one of them RPBE), the mean absolute error was 0.41 eV (46% of the mean size) in rev-vdW-DF2, 0.50 (55%) in r²SCAN+rVV10, 0.35 (39%) in optB88-vdW and 0.16 (18%) in RPBE. On average rev-vdW-DF2 put the 7 from the gas 0.56 eV (77%) too low, the 5 splittings on the surface 0.29 eV (31%) too low and the 3 recombinations 0.28 eV (22%) too high. In rev-vdW-DF2, 29 differences between them of over 0.2 eV (0.87 on average) were 58% off, and 86% had the right sign. So rev-vdW-DF2 missed our pass mark (0.2 eV and 25%, with differences under 50% off and 85% right in sign). RPBE met it. Trends between faces are barely tested. No measured case had a halogen, a precursor or a large ligand, or was on Mo or a silicide. In all 26 whole reactions that were checked against tabulated enthalpies (of metal halides, carbonyls and RuO₄), all four methods put the way from the gaseous precursor to the film too far uphill, by a mean 1.6 to 1.9 eV a molecule (47% to 57% of the mean size). Their spread doesn't show this error, and how it's shared among the steps is unknown."], "members": [{"member": "Mo(110)", "rev-vdW-DF2": 0.72, "r²SCAN+rVV10": 0.82, "optB88-vdW": 0.62, "RPBE": 0.56}, {"member": "Mo(111)", "rev-vdW-DF2": 0.38, "r²SCAN+rVV10": 0.43, "optB88-vdW": 0.36, "RPBE": 0.24}, {"member": "Mo(321)", "rev-vdW-DF2": 0.25, "r²SCAN+rVV10": 0.37, "optB88-vdW": 0.14, "RPBE": 0.16}], "agreement": {"margin": 0.05, "all methods but RPBE": {"on_each_member's_sign": {"agree": 3, "disagree": 0}, "on_each_pair's_order": {"agree": 3, "disagree": 0}}, "all methods": {"on_each_member's_sign": {"agree": 3, "disagree": 0}, "on_each_pair's_order": {"agree": 3, "disagree": 0}}, "r²SCAN+rVV10 against rev-vdW-DF2": {"on_each_member's_sign": {"agree": 3, "disagree": 0}, "on_each_pair's_order": {"agree": 3, "disagree": 0}, "mean_difference": 0.09, "mean_absolute_difference_as_percent_of_the_mean_size": 20.0, "mean_absolute_difference_in_changes_between_members_as_percent_of_their_mean_size": 14.9}, "optB88-vdW against rev-vdW-DF2": {"on_each_member's_sign": {"agree": 3, "disagree": 0}, "on_each_pair's_order": {"agree": 3, "disagree": 0}, "mean_difference": -0.0767, "mean_absolute_difference_as_percent_of_the_mean_size": 17.0, "mean_absolute_difference_in_changes_between_members_as_percent_of_their_mean_size": 19.1}, "RPBE against rev-vdW-DF2": {"on_each_member's_sign": {"agree": 3, "disagree": 0}, "on_each_pair's_order": {"agree": 3, "disagree": 0}, "mean_difference": -0.13, "mean_absolute_difference_as_percent_of_the_mean_size": 28.9, "mean_absolute_difference_in_changes_between_members_as_percent_of_their_mean_size": 14.9}}}]}